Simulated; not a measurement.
{"formula": "CaMnSe2", "space_group": "R-3m", "property": "magnetic ordering temperature, exchange couplings and magnons", "method": {"name": "r²SCAN fit to collinear orders' energies, with a classical Monte Carlo", "program": "The DFT code and UppASD 6.0.2", "known_error": "On insulators in our tests, it came within a quarter of the measured ordering temperature for 8 of 17, and was mostly too high."}, "notes": ["These values belong to the calculated collinear order, which may well not be the real one, and another order would have others.", "The couplings are from the energies of collinear orders, with the relaxed crystal held. 16 runs were made, in cells of up to 16 atoms. The k-meshes have 24 to 64 points.", "The Curie–Weiss temperature is much rougher than an ordering temperature, and can have the wrong sign where couplings compete.", "With the same couplings, quantum spins S would have mean-field and Curie–Weiss temperatures (S + 1)/S times as large as these classical ones.", "For Cr, Mn, Fe and Ni, r²SCAN's couplings are about 1.2 to 2.2 times too strong (judging by Alaei et al., arXiv:2504.15764). Classical spins order too low, which partly hides that in the temperature.", "The remaining notes are on the crystal's structure and ground state.", "r²SCAN can choose the wrong magnetic order, or give one to a crystal that really has none."], "caution": "Some of these results are doubtful; see the notes after them.", "values": {"neel_temperature_K": null}, "structure": {"cell": {"a": 4.033, "c": 19.627}, "sites": [["Ca", "3a", 0, 0, 0], ["Mn", "3b", 0, 0, 0.5], ["Se", "6c", 0, 0, 0.2426]], "relaxed_in": "r²SCAN", "starting_structure": "a calculated one from the Materials Project"}, "ground_state": {"method": "r²SCAN", "program": "dft", "energy_above_hull_meV_per_atom": 59, "magnetic_order": "antiferromagnetic"}, "notes_on_the_results": {"notes": ["The fit is too poor for any of the figures below to be given as a value. Such a misfit comes from couplings of more than two spins, from orbitals that are filled differently in different orders, or from longer couplings than could be fitted.", "They are fitted to E = −Σ J e·e over pairs of unit vectors, so a positive J favours parallel spins. There are 5 couplings, out to 8.1 Å, which take in those of longer bonds. Of the couplings, 2 are too small to tell from none, and taken as none. The fit misses the energies by 0.75 meV per spin, where those energies span 6.4 meV per spin. The spins are Mn 5.0 μB, by the orders' net moments.", "The chief couplings in meV, each with the first atom's number of such neighbours and how their spins lie: Mn–Mn −0.60 (6 at 4.03 Å, 67% opposed), −0.42 (6 at 6.94 Å, 67% opposed), −0.46 (6 at 8.03 Å, 33% opposed).", "All of one atom's couplings add up to: Mn +1.13 meV. In such a sum each counts as positive where it favours this order. In the model, parallel spins lie 5.0 meV per spin above this order, with the structure held.", "Cooled in UppASD, the model ends in another collinear order, 1.00 meV per spin below this order. That gain is 63.8% of the cooled state's energy. In that state the Mn–Mn pairs at 4.03 Å that are opposed in this order have a mean cosine of 0.00, and the Mn–Mn pairs at 8.03 Å that are parallel in this order have a mean cosine of −1.00. The gain is under twice what the fit misses its own energies by, so it doesn't show which state is really lower.", "In a classical Monte Carlo (UppASD) the cooled state orders at 7.5 K, against 12 K in mean field. That state isn't the collinear order that was calculated. The order's stiffness depends on distant couplings, which stand in for all longer ones, so the Monte Carlo's figure is rough. The Curie–Weiss temperature is −34 K for these classical spins.", "The remaining notes are on the crystal's structure and ground state.", "Without a U, the gap in r²SCAN of a compound with moments on an open d shell can be several times too narrow."]}, "run_times": {"this_property": ["r²SCAN single point, 16 runs (spin-polarised): from 7 s (8 atoms, 64 k-points) to 18 s (16 atoms, 36 k-points) on 4 vCPUs (AMD EPYC), summing to 3.6 min.", "UppASD, classical Heisenberg Monte Carlo temperature scan with the model's ground state (4 spins and 36 couplings per cell, supercells of some thousands of spins): 33 s on 16 vCPUs (AMD EPYC).", "Together these used 23 vCPU-minutes."]}}